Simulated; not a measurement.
{"formula": "Ca4Cu5O10", "space_group": "Cmme", "property": "band gap", "method": {"name": "HSE06, without phonons or spin–orbit coupling", "program": "dft", "known_error": "In our tests on nine magnetic oxides of copper, HSE06's gap was always wider than the measured one, by 1.4 eV on average."}, "notes": ["Whether the gap is direct is judged in the zone of the magnetic cell, which is twice as large as the crystal's primitive cell and folds its bands.", "HSE06 can hold up moments and open a false gap in a compound of more than divalent copper that is really a metal.", "The remaining notes are on the crystal's structure and ground state.", "r²SCAN can choose the wrong magnetic order, or give one to a crystal that really has none."], "values": {"band_gap_eV": 1.83, "gap_type": "indirect", "least_direct_gap_eV": 1.88, "sizes_of_the_largest_moments_within_atomic_spheres_μB": {"Cu": 0.7, "O": 0.14}}, "structure": {"cell": {"a": 10.612, "b": 13.743, "c": 6.362}, "sites": [["Ca", "4a", 0.25, 0, 0], ["Ca", "4e", 0.25, 0.25, 0], ["Ca", "8k", 0.25, 0.127, 0.5], ["Cu", "4g", 0, 0.25, 0.2065], ["Cu", "8m", 0, 0.0506, 0.2368], ["Cu", "8m", 0, 0.1517, 0.7157], ["O", "8n", 0.1295, 0.25, 0.6849], ["O", "16o", 0.1174, 0.0446, 0.7289], ["O", "16o", 0.1222, 0.1437, 0.1957]], "relaxed_in": "r²SCAN", "starting_structure": "a calculated one from the Materials Project"}, "ground_state": {"method": "r²SCAN", "program": "dft", "energy_above_hull_meV_per_atom": 5, "band_gap_eV": 0.32, "magnetic_order": "antiferromagnetic", "kind_of_order_is_decided_in_this_method": false}, "notes_on_the_results": {"notes": ["The remaining notes are on the crystal's structure and ground state.", "The crystal's relaxation began in space group Cmce with 38 atoms in the primitive cell, and didn't keep that symmetry.", "Against the structure on which the magnetic orders were first compared, the lowest one's relaxation shifts atoms by up to 0.17 Å."]}, "run_times": {"this_property": ["HSE06 single point with band energies (76 atoms, 4 k-points, bands at 1 k-point, spin-polarised): 58 s on 32 vCPUs (AMD EPYC)."]}}